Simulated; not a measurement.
{"formula": "BaAgAs", "space_group": "I4_1md", "property": "band gap", "method": {"name": "HSE06, without phonons or spin–orbit coupling, but for the values that name the coupling", "program": "dft", "known_error": "In our tests on 80 compounds of Cu or Ag, HSE06 missed the measured gap by 0.35 eV on average, and was usually too narrow."}, "notes": ["HSE06's band edges were sought on its k-mesh, at points where the ground state's bands lie at or near their edges, and where its own levels pointed to a narrower gap. So a place that symmetry doesn't fix is usually taken from those bands, and is only rough.", "The change that spin–orbit coupling makes to the gap is from HSE06 made self-consistent with it.", "Coordinates of k are in the reciprocal axes of the conventional cell."], "values": {"band_gap_eV": 0.55, "gap_type": "indirect", "valence_top_at": "near k = (0.4, 0, 1)", "conduction_bottom_at": "Γ", "least_direct_gap_eV": 0.62, "least_direct_gap_at": "Γ", "band_gap_with_spin_orbit_eV": 0.54, "least_direct_gap_with_spin_orbit_eV": 0.61}, "structure": {"cell": {"a": 4.553, "c": 15.864}, "sites": [["Ba", "4a", 0, 0, 0], ["Ag", "4a", 0, 0, 0.4156], ["As", "4a", 0, 0, 0.5825]], "relaxed_in": "r²SCAN+rVV10", "starting_structure": "a calculated one from the Alexandria database"}, "ground_state": {"method": "r²SCAN+rVV10", "program": "dft", "energy_above_hull_meV_per_atom": 42, "band_gap_eV": 0.2, "magnetic_order": "none"}, "notes_on_the_results": {"notes": ["The remaining notes are on the crystal's structure and ground state.", "The crystal lies 42 meV per atom above another structure of this formula, a measured one (COD 7209304) in space group P6_3/mmc."]}, "run_times": {"this_property": ["HSE06 single point with band energies, 2 runs (6 atoms, 147 k-points): 24 s (bands at 3 k-points) and 32 s (bands at 5 k-points) on 16 vCPUs (AMD EPYC).", "r²SCAN+SOC single point with band energies (6 atoms, 64 k-points, with a search for the band edges over many further k-points): 10 s on 16 vCPUs (Intel Xeon).", "HSE06+SOC single point with band energies, 2 runs (6 atoms, 147 k-points): 2.2 min (bands at 1 k-point) and 2.9 min (bands at 3 k-points) on 16 vCPUs (AMD EPYC).", "r²SCAN single point, 2 runs (6 atoms): 6 s (75 k-points) and 10 s (243 k-points) on 4 vCPUs.", "r²SCAN single point with band energies, 2 runs (6 atoms, 147 k-points): 10 s (bands at 21 k-points) and 19 s (bands at 88 k-points) on 4 vCPUs (Intel Xeon).", "Together these used 1.7 vCPU-hours."]}}